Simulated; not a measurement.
{"formula": "Y2Pt6Ga", "space_group": "C2/m", "property": "Bader charges", "method": {"name": "r²SCAN, with Bader's analysis of the density", "program": "our DFT code", "known_error": "In our tests on over 100 crystals, our DFT code's and VASP's mean charges of an element differed by 0.01 e in the median, and by about 0.3 e at most, in perchlorates, where our DFT code's match a calculation with all the electrons."}, "notes": ["A Bader charge is not an oxidation state: in a salt it's usually smaller, and in an alloy it also counts how the atoms share the space.", "Our own script averages the atoms' charges, and gives any maximum of the density on a bond between two like atoms of a non-metal or metalloid to those atoms.", "Electrons between the atoms, as in an electride, count as an atom's unless the density has a maximum there.", "The values leave out spin–orbit coupling."], "values": {"mean_charges_e": {"Y": 1.86, "Pt": -0.75, "Ga": 0.76}, "mean_basin_volumes_Å3": {"Y": 14.1, "Pt": 20.5, "Ga": 11.0}}, "structure": {"cell": {"a": 9.598, "b": 5.58, "c": 6.252, "beta": 103.93}, "sites": [["Y", "4i", 0.3548, 0, 0.1387], ["Pt", "4i", 0.1203, 0, 0.691], ["Pt", "8j", 0.1342, 0.258, 0.3105], ["Ga", "2a", 0, 0, 0]], "relaxed_in": "r²SCAN", "starting_structure": "a calculated one from the Alexandria database"}, "ground_state": {"method": "r²SCAN", "program": "our DFT code", "energy_above_hull_meV_per_atom": 0, "magnetic_order": "none"}, "run_times": {"this_property": ["Our DFT code, r²SCAN single point with Bader charges (9 atoms, 540 k-points): 8 s on 16 vCPUs (AMD EPYC)."]}}